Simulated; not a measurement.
{"film": "amorphous Zr₂Al₂O₇", "guest": "Co", "charge": "+2", "method": "Plane-wave PAW DFT in our DFT code, at Γ, in fixed periodic cells with one added atom of the guest. Many starts were proposed by a learned potential, and r²SCAN found every structure here, with a cutoff of 330 eV, coarse grids and a held total spin. Energies are single points at those structures, with a free spin and the program's search for lower electronic states, in r²SCAN, r²SCAN+rVV10 and PBEsol at 570 eV, and in HSE06 and DD-PBE0 at 510 eV. (The cutoffs are smooth, and the program's warnings quote their upper ends, 10% higher.) Another method may prefer another site, spin or path than r²SCAN's. DD-PBE0 is PBE0 with 1/ε∞ of exact exchange, here 0.26. A full shell with a wide gap was tested for a magnetic state only in r²SCAN. There is no spin–orbit coupling, and no thermal or zero-point term. A cell's highest filled and lowest empty Kohn–Sham levels are given where they lie at the guest, shifted for its images, which can put them outside the gap.", "cells": "The film is modelled by 6 periodic cells, with no surface, which were chosen from 8 for a low energy and a wide gap. First the learned potential PET-MAD-S 1.6 quenched them from the melt at a median rate of about 60 K/ps, with springs to keep hot anions from pairing. r²SCAN, in an earlier build of our DFT code, then aged each by keeping whichever of over 100 local disturbances lowered it, and r²SCAN+rVV10 relaxed it to zero stress. This record uses 2 of them.", "check_against_measurements": "This film and charge haven't been checked. In the method's main check, which it missed, singly charged ions' barriers in SiO₂ and As₂Se₃ were about a quarter too low. Six looser comparisons were from 56% too low to 31% too high, and four disputed or doubtful measurements were missed by factors of 2 to 9.", "known_errors": "Cells' barriers scatter by a median 21% of their mean. A missed chain leaves a barrier too high, and a missed site too low. Searched twice as hard from another seed, 11 barriers under 2.8 eV moved by a mean of 7% (37% at worst). Higher ones are usually too high: 11 moved by a mean of 12% (39% at worst), mostly downwards. The RPA, at r²SCAN's structures, differed from 113 full shells' barriers by a mean of 4%, and VASP's r²SCAN from 14 barriers by 1%. In cells four times as large, 9 barriers at charge +1 moved by a mean of 1.4%, and 3 other saddles weren't found again. Real films have rarer and deeper traps, and other defects, than a few small cells do.", "film_alone": {"atoms_in_a_cell": {"Al": 20, "O": 70, "Zr": 20}, "density_g_per_cm3": 4.74, "r²SCAN_permittivity_at_Γ_as_a_median_of_three_cells": {"static": 15.85, "optical": 3.91}, "gap_at_Γ_eV": {"r²SCAN": 4.27, "r²SCAN+rVV10": 4.26, "PBEsol": 3.74, "HSE06": 5.4, "DD-PBE0": 6.26}}, "definitions": "A cell's barrier is the highest top on the lowest chain of hops found that takes the guest from its lowest site to a site at least 10 Å away, and counts from the lowest site. The search, in r²SCAN, pulled the guest from the low sites in many directions, ran elastic bands between some of them, converged the saddles that mattered, and relaxed to both sides of each. The other methods were run only at the first site and r²SCAN's one or two highest tops, so they can miss their own highest. It's that atom's own barrier, with no field and no other defect. The charge is the whole cell's, and the barrier has no correction for its images. The film's strain energy is that of its atoms as they stand, with the guest taken away, over the untouched film. Its lasting change compares the last site with the first, each emptied and relaxed. Two of the film's atoms count as bonded up to 0.33 Å over their covalent radii's sum, unless both are Si, Ge, B or P and they share two or more N, O or C neighbours. A bond is listed as broken or made only if their distance also changes by over 0.5 Å, and a metal's contacts with metals, Si or Ge aren't listed.", "this_charge's_mean_energy_over_the_stablest_at_mid-gap_eV": {"r²SCAN": 0.0, "HSE06": 0.0}, "mean_barrier_eV": {"r²SCAN": 2.58, "r²SCAN+rVV10": 2.59, "PBEsol": 2.42, "HSE06": 2.62, "DD-PBE0": 2.64}, "methods_spread_percent_of_r²SCAN's": 9, "methods_agree_on_the_cells'_order": true, "rates": {"about": "log₁₀ of the rate a second of such a move, from each method's mean barrier, with an assumed prefactor of 10¹³ a second, no field, and the film and the charge unchanged. An error of 0.2 eV is 1.5 powers of ten at 400 °C.", "100 °C": {"r²SCAN": -21.8, "r²SCAN+rVV10": -22.0, "PBEsol": -19.7, "HSE06": -22.4, "DD-PBE0": -22.7, "r²SCAN's_slowest_and_fastest_cells": [-23.0, -20.7]}, "400 °C": {"r²SCAN": -6.3, "r²SCAN+rVV10": -6.4, "PBEsol": -5.1, "HSE06": -6.6, "DD-PBE0": -6.8, "r²SCAN's_slowest_and_fastest_cells": [-6.9, -5.7]}}, "by_cell": {"cell 1": {"search": "4 paths that a learned potential proposed, 202 pulls and 11 bands met 91 sites and 26 converged saddles, in 7,473 force calls, of which the last 3,792 gained little or nothing.", "barrier_eV": {"r²SCAN": 2.49, "r²SCAN+rVV10": 2.5, "PBEsol": 2.28, "HSE06": 2.56, "DD-PBE0": 2.58}, "r²SCAN": {"lowest_site": {"film's_bonds_changed": {"broken": {"Zr–O": 3}, "made": {"Al–O": 1, "Zr–O": 2}}, "neighbours_Å": "O 1.95, O 1.96, O 2.00, O 2.04, O 2.16, O 2.50, Zr 2.72", "guest's_Bader_charge_e": 1.3, "cell's_moment_μB": 3.0, "guest's_Hirshfeld_moment_μB": 2.55, "highest_filled_level": {"over_the_film's_valence_edge_eV": 0.55, "share_on_the_guest": 0.83}, "lowest_empty_level": {"over_the_film's_valence_edge_eV": 2.34, "share_on_the_guest": 0.82}, "film's_strain_energy_eV": 2.04, "atoms_within_3.6_Å_of_the_guest_xyz": "O 1.51 -1.11 -0.54; O -0.19 -0.33 1.92; O 0.07 0.88 -1.79; O -1.51 1.37 0.18; O 1.15 1.78 0.39; O -0.69 -1.58 -1.82; Zr 2.25 0.96 -1.20; Al -2.82 0.03 -0.02; Al -1.16 -0.07 -2.84; O -2.51 -1.77 0.10; Zr -0.33 2.83 -1.16; Zr -1.35 1.64 2.26; Al 1.20 -0.96 2.80; Zr -1.62 -1.97 1.99; O -2.67 -0.09 1.87; Zr 1.26 -2.08 -2.45; O -2.90 0.06 -1.87; O 2.43 0.33 2.48"}, "highest_top": {"distance_from_the_lowest_site_Å": 4.9, "film's_bonds_changed_since_then": {"broken": {"Al–O": 2, "Zr–O": 4}, "made": {"Al–O": 2, "Zr–O": 3}}, "neighbours_Å": "O 1.87, O 1.89, O 1.95, O 2.04", "guest's_Bader_charge_e": 1.22, "cell's_moment_μB": 3.0, "guest's_Hirshfeld_moment_μB": 2.49, "highest_filled_level": {"over_the_film's_valence_edge_eV": 0.47, "share_on_the_guest": 0.78}, "lowest_empty_level": {"over_the_film's_valence_edge_eV": 2.27, "share_on_the_guest": 0.74}, "film's_strain_energy_eV": 3.96, "atoms_within_3.6_Å_of_the_guest_xyz": "O -0.13 1.81 -0.46; O 1.12 0.16 1.52; O -0.15 -1.87 -0.52; O -1.96 0.10 -0.56; Al -1.59 -1.32 -1.52; O 2.49 -0.63 -0.53; Al -0.07 -2.37 1.28; Al -1.96 1.92 -0.37; Zr 1.00 2.19 1.36; Al 1.68 -2.20 -0.88; O -0.69 1.63 2.59; O 1.64 -2.46 1.05; O 1.93 0.91 -2.46; O -2.32 -0.74 2.33; Zr 0.92 2.54 -2.11; Zr 3.10 -0.59 1.45; O -0.46 1.45 -3.13; O -1.17 -1.20 -3.18"}, "hops": [{"top_eV": 2.37, "neighbours_at_the_top_Å": "O 1.86, O 1.91, O 1.98, O 2.07", "next_site_eV": 0.96, "neighbours_there_Å": "O 1.91, O 1.94, O 1.97, O 2.05, O 2.08", "guest_moves_Å": 4.1, "film's_largest_move_Å": 0.9, "lesser_sites_passed": 4}, {"top_eV": 2.49, "neighbours_at_the_top_Å": "O 1.87, O 1.89, O 1.95, O 2.04", "next_site_eV": 1.32, "neighbours_there_Å": "O 1.96, O 2.03, O 2.07, O 2.12, O 2.18, O 2.28, Al 2.51", "guest_moves_Å": 2.5, "film's_largest_move_Å": 0.9}, {"top_eV": 2.08, "neighbours_at_the_top_Å": "O 1.92, O 1.97, O 2.00, O 2.17, O 2.25, O 2.30, Al 2.44, Al 2.58", "next_site_eV": 1.86, "neighbours_there_Å": "O 1.97, O 1.97, O 2.06, O 2.07, O 2.17, O 2.48", "guest_moves_Å": 0.9, "film's_largest_move_Å": 1.4, "lesser_sites_passed": 1}, {"top_eV": 2.18, "neighbours_at_the_top_Å": "O 1.98, O 2.00, O 2.01, O 2.04, O 2.17, Al 3.06", "next_site_eV": 0.43, "neighbours_there_Å": "O 1.92, O 1.92, O 2.00, O 2.07, O 2.23", "guest_moves_Å": 1.8, "film's_largest_move_Å": 1.4, "lesser_sites_passed": 2}, {"top_eV": 1.76, "neighbours_at_the_top_Å": "O 1.90, O 1.93, O 1.97, O 2.02, O 2.40", "next_site_eV": 1.39, "neighbours_there_Å": "O 1.90, O 1.94, O 1.94, O 2.01, O 2.44", "guest_moves_Å": 2.1, "film's_largest_move_Å": 2.2, "lesser_sites_passed": 3}, {"top_eV": 2.39, "neighbours_at_the_top_Å": "O 1.83, O 1.83, O 1.90, O 2.37", "next_site_eV": 2.06, "neighbours_there_Å": "O 1.84, O 1.95, O 1.97, O 2.06, O 2.42", "guest_moves_Å": 2.5, "film's_largest_move_Å": 0.8, "lesser_sites_passed": 1}], "film's_bonds_changed_at_the_end": {"broken": {"Al–O": 4, "Zr–O": 4}, "made": {"Al–O": 4, "Zr–O": 4}}, "lasting_change_in_the_film_eV": 0.23}}, "cell 2": {"search": "171 pulls and 12 bands met 92 sites and 15 converged saddles, in 6,221 force calls, of which the last 3,931 gained little or nothing.", "barrier_eV": {"r²SCAN": 2.66, "r²SCAN+rVV10": 2.69, "PBEsol": 2.56, "HSE06": 2.69, "DD-PBE0": 2.71}, "r²SCAN": {"lowest_site": {"film's_bonds_changed": {"broken": {"Zr–O": 3}, "made": {"Al–O": 1, "Zr–O": 3}}, "neighbours_Å": "O 1.98, O 2.00, O 2.03, O 2.04", "guest's_Bader_charge_e": 1.34, "cell's_moment_μB": 3.0, "guest's_Hirshfeld_moment_μB": 2.63, "highest_filled_level": {"over_the_film's_valence_edge_eV": 0.68, "share_on_the_guest": 0.83}, "lowest_empty_level": {"over_the_film's_valence_edge_eV": 2.93, "share_on_the_guest": 0.79}, "film's_strain_energy_eV": 2.64, "atoms_within_3.6_Å_of_the_guest_xyz": "O -0.75 1.16 1.42; O -1.69 -1.05 -0.21; O 0.55 1.77 -0.82; O 1.30 -1.57 0.10; O -0.14 0.30 -2.71; Al -0.17 2.71 0.76; O -0.25 -1.24 2.74; Al -3.12 0.01 -0.33; Zr 1.25 -2.15 -1.96; O -2.65 1.21 -1.52; Zr -1.89 0.06 2.69; Al 2.91 -1.29 0.94; O 3.13 1.21 0.23; O 2.46 -0.49 -2.24; Zr -1.06 2.29 -2.25; O 2.52 -0.32 2.31; Al 1.53 0.97 -2.93; O 1.61 2.91 1.13; Al 2.29 2.69 -0.56"}, "highest_top": {"distance_from_the_lowest_site_Å": 5.4, "film's_bonds_changed_since_then": {"broken": {"Al–O": 1, "Zr–O": 1}, "made": {"Al–O": 1, "Zr–O": 1}}, "neighbours_Å": "O 1.91, O 1.95, O 2.29, O 2.30, Al 2.35, O 2.40, O 2.47", "guest's_Bader_charge_e": 1.25, "cell's_moment_μB": 3.0, "guest's_Hirshfeld_moment_μB": 2.58, "highest_filled_level": {"over_the_film's_valence_edge_eV": -0.2, "share_on_the_guest": 0.55}, "lowest_empty_level": {"over_the_film's_valence_edge_eV": 1.72, "share_on_the_guest": 0.86}, "film's_strain_energy_eV": 2.58, "atoms_within_3.6_Å_of_the_guest_xyz": "O -0.72 -1.01 -1.46; O 1.65 -0.97 0.35; O -1.82 -0.71 1.21; O 0.82 1.66 -1.37; Al -1.55 1.12 1.36; O -0.07 0.63 2.32; O -2.17 1.11 -0.40; O -0.60 2.64 0.77; Zr 0.08 0.37 -2.91; Al 2.73 -0.78 -1.05; Zr -2.87 -0.81 -0.64; Zr 2.07 0.08 2.31; O 1.76 -0.92 -2.51; O -0.13 -3.13 0.90; Zr -0.31 -3.08 -1.18; O 2.35 1.86 1.53; Al 1.60 -2.79 1.06; Al 0.98 2.98 1.59; O 3.33 0.86 -0.97"}, "hops": [{"top_eV": 2.66, "neighbours_at_the_top_Å": "O 1.91, O 1.95, O 2.29, O 2.30, Al 2.35, O 2.40, O 2.47", "next_site_eV": 1.18, "neighbours_there_Å": "O 1.99, O 2.03, O 2.03, O 2.03, O 2.05", "guest_moves_Å": 6.4, "film's_largest_move_Å": 0.7, "lesser_sites_passed": 5}, {"top_eV": 2.26, "neighbours_at_the_top_Å": "O 1.85, O 1.90, O 2.00, O 2.21", "next_site_eV": 1.57, "neighbours_there_Å": "O 2.07, O 2.12, O 2.14, O 2.16, O 2.21, O 2.41, Al 2.54", "guest_moves_Å": 3.7, "film's_largest_move_Å": 0.8, "lesser_sites_passed": 1}, {"top_eV": 1.78, "neighbours_at_the_top_Å": "O 2.03, O 2.09, O 2.12, O 2.13, O 2.36", "next_site_eV": 0.72, "neighbours_there_Å": "O 1.95, O 1.97, O 2.02, O 2.09, O 2.16", "guest_moves_Å": 1.9, "film's_largest_move_Å": 1.0, "lesser_sites_passed": 2}, {"top_eV": 2.3, "neighbours_at_the_top_Å": "O 1.86, O 1.91, O 1.96, O 1.99, O 2.48", "next_site_eV": 0.07, "neighbours_there_Å": "O 2.00, O 2.00, O 2.02, O 2.06", "guest_moves_Å": 3.3, "film's_largest_move_Å": 1.9, "lesser_sites_passed": 1}], "film's_bonds_changed_at_the_end": {"made": {"Al–O": 1}}, "lasting_change_in_the_film_eV": 0.07}}}, "doubts": ["Some of these results are doubtful; see the notes after them."], "notes_on_the_results": {"doubts": ["At the lowest site in cell 1, the state in PBEsol has a moment of about 1 μB, but the structure was found with 3."]}, "run_times": ["further relaxations at one charge, in r²SCAN at the searches' cutoff, in our DFT code, 2 runs (111 atoms): 184 to 201 s each on one H100.", "a stretch of the search for hops, in r²SCAN at the searches' cutoff, in our DFT code, 3 runs (111 atoms): 1,108 to 2,236 s each on one H100.", "searches for saddles and their ends with a learned potential, and not DFT, 2 runs (111 atoms): 542 to 565 s each on one shared H100.", "saddles from proposed paths, in r²SCAN at the searches' cutoff, in our DFT code (111 atoms): 202 s on one H100.", "bands that could complete a lower chain, in r²SCAN at the searches' cutoff, in our DFT code, 2 runs (111 atoms): 31 to 38 s each on one H100.", "single points in r²SCAN, with the search for lower states, in our DFT code, 8 runs (110 to 111 atoms): 107 to 1,895 s each on 8 vCPUs (AMD EPYC, AMD EPYC 9755, Intel Xeon).", "single points in r²SCAN, then r²SCAN+rVV10, then PBEsol, with the search for lower states, in our DFT code, 5 runs (111 atoms): 339 to 1,106 s each on 8 vCPUs (AMD EPYC 9755, Intel Xeon).", "single points in HSE06, then DD-PBE0, with the search for lower states, in our DFT code, 5 runs (111 atoms): 34 to 49 s each on one H100.", "relaxations of the film with the guest taken out, in r²SCAN at the searches' cutoff, in our DFT code, 2 runs (110 atoms): 170 to 185 s each on 4 vCPUs (AMD EPYC)."]}